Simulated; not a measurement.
{"formula": "Ta2Mo", "space_group": "I4/mmm", "property": "Bader charges", "method": {"name": "r²SCAN, with Bader's analysis of the density", "program": "our DFT code", "known_error": "In our tests on over 100 crystals, our DFT code's and VASP's mean charges of an element differed by 0.01 e in the median, and by about 0.3 e at most, in perchlorates, where our DFT code's match a calculation with all the electrons."}, "notes": ["A Bader charge is not an oxidation state: in a salt it's usually smaller, and in an alloy it also counts how the atoms share the space.", "Our own script averages the atoms' charges, and gives any maximum of the density on a bond between two like atoms of a non-metal or metalloid to those atoms.", "Electrons between the atoms, as in an electride, count as an atom's unless the density has a maximum there.", "The values leave out spin–orbit coupling."], "structure": {"cell": {"a": 3.231, "c": 9.835}, "sites": [["Ta", "4e", 0, 0, 0.3409], ["Mo", "2a", 0, 0, 0]], "relaxed_in": "r²SCAN", "starting_structure": "a calculated one from the Alexandria database"}, "values": {"mean_charges_e": {"Ta": 0.3, "Mo": -0.61}, "mean_basin_volumes_Å3": {"Ta": 16.8, "Mo": 17.8}}, "ground_state": {"method": "r²SCAN", "program": "our DFT code", "energy_above_hull_meV_per_atom": 0, "magnetic_order": "none"}, "run_times": {"this_property": ["Our DFT code, r²SCAN single point with Bader charges (3 atoms, 3,969 k-points): 16 s on 4 vCPUs (AMD EPYC)."]}}